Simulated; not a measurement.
{"formula": "MgGeP2", "space_group": "P-4m2", "property": "band gap under pressure", "method": {"name": "r²SCAN, from cells of slightly less and more volume with the shape and atoms relaxed, at 0 K", "program": "dft", "known_error": "In our tests of r²SCAN on nine mostly stiff crystals without moments, the gap's dE/d ln V was on average 1.0 eV from the measured one and its dE/dP 7 meV per GPa, though a soft crystal's error per GPa can be many times that."}, "caution": "Some of these results are doubtful; see the notes after them.", "values": {"gap_slope_with_pressure_meV_per_GPa": null, "gap_slope_with_log_volume_eV": null, "least_direct_gap_slope_with_log_volume_eV": -3.96, "hydrostatic_bulk_modulus_GPa": 71.2}, "structure": {"cell": {"a": 3.85, "c": 5.927}, "sites": [["Mg", "1a", 0, 0, 0], ["Ge", "1c", 0.5, 0.5, 0.5], ["P", "2g", 0, 0.5, 0.2693]], "relaxed_in": "r²SCAN", "starting_structure": "a calculated one from the Materials Project"}, "ground_state": {"method": "r²SCAN", "program": "dft", "energy_above_hull_meV_per_atom": 72, "band_gap_eV": 0.57, "magnetic_order": "none"}, "notes_on_the_results": {"notes": ["With 2% less and more volume (steps of 0.02 in ln V), and the shape and atoms relaxed, the pressure changes by +1.49 and −1.36 GPa, which is a bulk modulus of 71.2 GPa. Each 1% of volume changes a by 0.38% and c by 0.25%.", "The r²SCAN gap changes by +51 meV when squeezed and by −65 meV when stretched. Those make no single slope, as the bottom of the conduction bands moves to another k-point when stretched. The squeezed side alone gives a dE/d ln V of −2.54 eV and the stretched side −3.24, and neither counts as a result.", "The least direct gap changes by +79 meV when squeezed and by −79 meV when stretched, so its dE/d ln V is −3.96 eV and its dE/dP is 55.6 meV per GPa.", "The remaining notes are on the crystal's structure and ground state.", "Another structure of this formula, one from the Materials Project in space group I-42d, lies 68 meV per atom below the crystal.", "At its size, the gap in r²SCAN is typically 20 to 40% too narrow, by our tests, and can be under half the real one."]}, "run_times": {"this_property": ["r²SCAN relaxation in a fixed cell, 5 runs (4 atoms, 400 k-points): from 9 s (1 step) to 18 s (3 steps) on 4 vCPUs (AMD EPYC), summing to 62 s.", "r²SCAN single point with band energies, 3 runs (4 atoms, 256 k-points): from 8 s (bands at 46 k-points) to 8 s (bands at 44 k-points) on 4 vCPUs (AMD EPYC), summing to 24 s.", "Together these used 5.7 vCPU-minutes."]}}